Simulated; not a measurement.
{"formula": "MgHfPd", "space_group": "P4/nmm", "property": "orbital make-up of the electronic states", "method": {"name": "r²SCAN, with Löwdin's projections of the states", "program": "our DFT code", "known_error": "In our tests on 61 crystals, our DFT code and VASP agreed within 0.05 eV on a centre and 1 point on a share nine times in ten, but another choice of orbitals often changes a share by 10 to 60% of itself, and typically moves a centre by 0.1 eV, or by 0.3 for an early metal's d and 0.7 for a metal's p."}, "notes": ["Our DFT code projects the states on free atoms' orbitals, made orthogonal by Löwdin's method, and our own script averages over energy, so counts and shares are approximate.", "A shell's centre is the mean energy of the middle 80% of its filled states, over all its element's atoms, and its marks are the means around their 10% and 90% points. Its count includes its share of the bonds, so a formally empty shell has one too.", "Energies are from the Fermi level, and states are counted down to −12 eV, or −17 for Hf 5d. A shell may have gaps between its marks, so its centre is a mean and needn't be a level. Weight in a distant band can pull a mark far out, and the centre too.", "Densities of states are of both spins, and are converged to about 5%, except beside narrow peaks and in dips. Those at the Fermi level are averaged over about 0.1 eV, so beside a steep edge they take in its tail.", "These states are calculated without spin–orbit coupling, which would split Hf 5d."], "caution": "Some of these results are doubtful; see the notes after them.", "values": {"filled_shells": {"Hf 5d": {"electrons_per_atom": 3.0, "centre_eV": -1.82, "lower_mark_eV": -4.4, "upper_mark_eV": -0.4}, "Pd 4d": {"electrons_per_atom": 9.4, "centre_eV": -3.66, "lower_mark_eV": -4.6, "upper_mark_eV": -2.4}}, "states_at_the_fermi_level_per_eV_per_atom": 0.52, "mean_states_per_eV_per_atom_in_ranges_from_the_fermi_level": {"−1.5 to 0 eV": 0.68, "−0.3 to 0 eV": 0.51, "0 to 0.3 eV": 0.48, "0 to 1.5 eV": 0.37}, "shares_at_the_fermi_level_percent": {"Hf 5d": 43, "Pd 4d": 9, "the rest": 48}, "states_at_the_fermi_level_per_eV_per_atom_of_its_element": {"Hf 5d": 0.67, "Pd 4d": 0.14}}, "structure": {"origin_choice": 2, "cell": {"a": 3.289, "c": 10.219}, "sites": [["Mg", "2c", 0.25, 0.25, 0.0963], ["Hf", "2c", 0.25, 0.25, 0.4034], ["Pd", "2c", 0.25, 0.25, 0.7578]], "relaxed_in": "r²SCAN", "starting_structure": "a calculated one from the Alexandria database"}, "ground_state": {"method": "r²SCAN", "program": "our DFT code", "energy_above_hull_meV_per_atom": 0, "magnetic_order": "none"}, "notes_on_the_results": {"notes": ["Within 1.5 eV of the Fermi level the density of states, per eV and atom and averaged over about 0.1 eV, is highest (1.05) at −0.70 eV. It stays above half of that from −1.53 to −0.43 eV, which reaches beyond those 1.5 eV. Within 1.5 eV of the Fermi level it is lowest (0.21) at +1.15 eV.", "The rest of the states lies in shells that aren't named, such as most elements' outer s, or in no orbital, as between the atoms. At the Fermi level it is so large that the named shells are a poor description. Most metals' empty p shells aren't projected on, so their neighbours' counts and shares take in part of that weight."]}, "run_times": {"this_property": ["Our DFT code, r²SCAN single point with density of states (6 atoms, 484 k-points, 2,800-point k-mesh for the density of states): 35 s on 4 vCPUs (AMD EPYC)."]}}